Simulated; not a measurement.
{"formula": "Ti2AlN", "space_group": "P6_3/mmc", "property": "dilute substitutional solute", "of": {"solute": "Ge"}, "method": {"name": "r²SCAN supercell, relaxed in a fixed cell and corrected for its strain", "program": "dft", "known_error": "In pure non-magnetic metals, plain r²SCAN missed 22 measured heats of solution by 0.13 eV on average and up to 0.5, 32 changes of volume by 0.6 Å³ and up to 3.8, with transition metals' the worst, and 18 bindings with a vacancy by 0.07 eV and up to 0.2, and all three heats at saturation were 0.3 to 0.7 eV too high; no compound was checked."}, "notes": ["One atom of Ge took the place of one of Al or N or Ti in a supercell of 96 atoms that repeats every 10.3 Å, and the atoms were relaxed in the fixed cell. Each of three unlike sites was calculated.", "No site between the atoms was calculated. Each relaxation kept its starting symmetry, so a lower form with less would have been missed. Zero-point motion and the entropy of vibrations are left out."], "values": {"replaces": "Al", "heat_of_solution_from_its_element_eV": -0.93, "chemical_potential_of_the_replaced_atom_for_that_heat_from_its_element_eV": -0.78, "heat_of_solution_at_saturation_eV": 0.21, "change_of_volume_Å3_per_solute_atom": -2.2}, "structure": {"cell": {"a": 2.976, "c": 13.622}, "sites": [["Ti", "4f", "1/3", "2/3", 0.5856], ["Al", "2c", "1/3", "2/3", 0.25], ["N", "2a", 0, 0, 0]], "relaxed_in": "r²SCAN", "starting_structure": "a calculated one from the Materials Project"}, "ground_state": {"method": "r²SCAN", "program": "dft", "energy_above_hull_meV_per_atom": 0, "magnetic_order": "none"}, "notes_on_the_results": {"notes": ["Its heat of solution on Al is −0.93 eV, counted from Ge (space group Fd-3m), so dissolving it gives off heat. That is for the growth of the host that favours the solute most, with a chemical potential, counted from the element at 0 K, of −0.78 eV for Al, in equilibrium with solid Ti₂N from the Materials Project. It would be 2.41 eV on N and 2.87 eV on Ti, in the growth that favours each. So those differences aren't site preferences. In a growth in which the host is poorest in Al, the Ge prefers the site of Al to that of N by 3.73 eV. In a growth in which the host is poorest in N, the Ge prefers the site of Al to that of N by 3.16 eV. In a growth in which the host is poorest in Ti, the Ge prefers the site of Al to that of Ti by 3.32 eV. At saturation the heat on Al is 0.21 eV, with chemical potentials, counted from the elements at 0 K, of −0.66 eV for Ge and −0.29 eV for Al, in equilibrium with solid AlTi₄N₃ from the Materials Project, solid TiAl₃ and solid Ti₅Ge₃N (structure by analogy). That heat depends on how stable solid Ti₅Ge₃N really is, for which only a predicted structure was used. The higher that is, the less dissolves.", "Relaxing moves the nearest atoms: 6 Ti by 0.03 Å inwards on average; 6 Al by 0.05 Å outwards on average. By the cell's stress and the host's bulk modulus, each atom of Ge would shrink the crystal by 2.2 Å³, or 17% of a mean atom's volume. No moment was put on the solute."]}, "run_times": {"this_property": ["Choice of a supercell: 2 s on 16 vCPUs (Intel Xeon).", "r²SCAN single point, 3 runs (8 atoms, 2,160 k-points): 15 to 16 s each on 4 vCPUs, summing to 46 s.", "r²SCAN single point, 6 runs (96 atoms): from 61 s (18 k-points, spin-polarised) to 3.2 min (180 k-points) on 16 vCPUs (AMD EPYC), summing to 11 min.", "r²SCAN relaxation in a fixed cell, 6 runs (96 atoms, 18 k-points): from 40 s (4 steps) to 1.8 min (8 steps) on 16 vCPUs (AMD EPYC), summing to 7.6 min.", "Together these used 5.1 vCPU-hours.", "Its runs, timed or not, include those on the perfect crystal, but not any shared ones behind its elements' energies and its competing phases."]}}